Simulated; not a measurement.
{"formula": "NaTl2MnCl6", "space_group": "I4/m", "property": "band gap", "method": {"name": "HSE06, without phonons or spin–orbit coupling, but for the values that name the coupling", "program": "dft", "known_error": "In our tests on 44 magnetic insulators of 3d metals, HSE06 missed the measured gap, mostly an edge of absorption, by 0.7 eV on average, and was usually too wide."}, "notes": ["The least direct gap is taken within one spin.", "HSE06's band edges were sought on its k-mesh, at points where the ground state's bands lie at or near their edges, and where its own levels pointed to a narrower gap. So a place that symmetry doesn't fix is usually taken from those bands, and is only rough.", "That is with the moments along c, and is only an estimate, since a magnet's band edges may be other states in the two methods.", "Coordinates of k are in the reciprocal axes of the conventional cell.", "The remaining notes are on the crystal's structure and ground state.", "r²SCAN+U+rVV10 can choose the wrong magnetic order, or give one to a crystal that really has none."], "values": {"band_gap_eV": 1.62, "gap_type": "between opposite spins", "valence_top_at": "zone-boundary point k = (0.5, 0.5, 0)", "conduction_bottom_at": "zone-boundary point k = (0.5, 0.5, 0.5)", "least_direct_gap_eV": 1.66, "least_direct_gap_at": "near k = (0.5, 0.5, 0.33)", "band_gap_with_spin_orbit_eV": 1.62, "sizes_of_the_largest_moments_within_atomic_spheres_μB": {"Mn": 3.71}}, "structure": {"cell": {"a": 6.866, "c": 10.667}, "sites": [["Na", "2a", 0, 0, 0], ["Tl", "4d", 0, 0.5, 0.25], ["Mn", "2b", 0, 0, 0.5], ["Cl", "4e", 0, 0, 0.255], ["Cl", "8h", 0.2135, 0.3267, 0]], "relaxed_in": "r²SCAN+U+rVV10 (U = 1.7 eV on Mn)", "starting_structure": "a calculated one from the Open Quantum Materials Database"}, "ground_state": {"method": "r²SCAN+U+rVV10", "program": "dft", "energy_above_hull_meV_per_atom": 49, "band_gap_eV": 0.72, "band_gap_with_spin_orbit_eV": 0.73, "magnetic_order": "ferromagnetic"}, "notes_on_the_results": {"notes": ["The valence top is in the minority spin, and the conduction bottom in the other.", "At their nearest, the two edges' k-points lie 0.29 Å⁻¹ apart.", "Spin–orbit coupling doesn't change the gap in r²SCAN+U+rVV10 on this structure, and so is taken not to change HSE06's."]}, "run_times": {"this_property": ["HSE06 single point with band energies (10 atoms, 3×3×3 k-mesh, bands at 6 k-points, spin-polarised): 26 s on 16 vCPUs (Intel Xeon)."]}}